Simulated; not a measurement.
{"formula": "Ru2FeAl", "space_group": "P4/mmm", "property": "Mössbauer parameters", "of": {"nucleus": "99Ru"}, "method": {"name": "r²SCAN", "program": "dft", "known_error": "In our tests its isomer shifts missed 11 measured ones by 0.06 mm/s on average, of a range of 1.9."}, "notes": ["The parameters are for atoms at rest. Velocities are for the γ ray of 89.4 keV. The coupling is eQVzz, for the excited level's tabulated quadrupole moment Q of +231 mb (Stone, IAEA, INDC(NDS)-0833, 2021).", "The hyperfine field rests on the calculated magnetic order, leaves out its orbital and dipolar parts, which can be as large, and isn't given as a value. In our tests on two oxides, with parallel spins, it was 0.9 and 2.9 times the measured one.", "The isomer shift is against Ru metal, from the density at the nucleus by a straight line that is fitted to the measured shifts of 11 sites. Four of those are complex ions, which we calculated in salts of our own choice. We haven't compared this nucleus's calculated couplings with measured ones.", "The gradients are those of the magnetic state, whose order, uneven filling of the orbitals or slight distortion can give a site a gradient or an asymmetry that the structure's symmetry forbids.", "Where the asymmetry is near 1, the signs and Vzz's axis say little.", "A range runs over a site's atoms, which the magnetic state makes differ.", "The remaining notes are on the crystal's structure and ground state.", "r²SCAN puts the magnetic metals Cr, Fe and Co too low in energy beside many of their compounds, so one that has been made can seem unstable, most of all where that element is among its competing phases.", "r²SCAN can give a metal moments that are too large, or that the real one lacks, and can choose the wrong order."], "values": {"sites": {"Ru": {"isomer_shift_mm_per_s": -0.26, "quadrupole_coupling_mm_per_s": {"from": 0.18, "to": 0.3}, "Vzz_1e21_V_per_m2": {"from": 2.36, "to": 3.84}, "asymmetry": {"from": 0.17, "to": 0.92}, "Vzz_axis": "at right angles to c", "contact_hyperfine_field_T": null}}}, "structure": {"cell": {"a": 4.194, "c": 2.961}, "sites": [["Ru", "2e", 0, 0.5, 0.5], ["Fe", "1a", 0, 0, 0], ["Al", "1c", 0.5, 0.5, 0]], "relaxed_in": "r²SCAN", "starting_structure": "a calculated one from the Alexandria database"}, "ground_state": {"method": "r²SCAN", "program": "dft", "energy_above_hull_meV_per_atom": 8, "magnetic_order": "antiferromagnetic"}, "notes_on_the_results": {"notes": ["At Ru the calculation gives a contact hyperfine field of size 0.0 to 27.4 T.", "By Löwdin's projections, Ru's d orbitals hold 7.51 electrons, and dxy + dx²−y² − (dxz + dyz)/2 − dz² is +0.19, with z along the axis of Vzz. These counts move charge from anions to cations, so they compare only between sites with like neighbours, and to about 0.03 electron. A positive imbalance makes Vzz more positive, but uneven p orbitals, which aren't counted, often outweigh it.", "The remaining notes are on the crystal's structure and ground state.", "The crystal lies 8 meV per atom above another structure of this formula, one built by analogy with a form of Ru₂FeGa, in space group Fm-3m."]}, "run_times": {"this_property": ["r²SCAN single point with electric field gradients, 2 runs (16 atoms, spin-polarised): 13 s (432 k-points) and 25 s (968 k-points) on 16 vCPUs (AMD EPYC).", "r²SCAN single point (16 atoms, 1,024 k-points, spin-polarised): 48 s on 16 vCPUs (AMD EPYC).", "Together these used 23 vCPU-minutes."]}}